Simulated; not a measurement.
{"formula": "NiCu3", "space_group": "Pm-3m", "property": "core-level shift in X-ray photoemission", "of": {"line": "Cu 2p", "reference": "copper, in space group 225"}, "method": {"name": "r²SCAN without spin–orbit coupling, with a core electron lifted to the Fermi level on one atom in a supercell of 64 atoms, and the valence electrons relaxed (ΔSCF). Our own script subtracts the reference crystal's result", "program": "VASP 6.6.1", "known_error": "In our tests on 43 lines of metals it missed the measured shifts by 0.3 eV on average, and Pd's and Pt's in intermetallics were about 0.6 too high."}, "notes": ["A positive shift is a higher binding energy than the reference's. The initial-state part is from the level's depth in the ground state, and the screening part is positive where the hole is screened less well than in the reference. Satellites, vibrations and surfaces are left out.", "The level's depth is from the crystal's own cell, and the screening part from two runs of the supercell with the same settings, with the hole and without. There the hole's atom is a species of its own, and the others may have softer PAW files.", "The reference was calculated at its measured structure."], "values": {"binding_energy_from_the_fermi_level_eV": 932.5, "binding_energy_shift_eV": -0.2, "initial_state_part_eV": -0.15, "screening_part_eV": -0.05, "counted_from": "the Fermi level", "reference_counted_from": "the Fermi level"}, "structure": {"cell": {"a": 3.544}, "sites": [["Ni", "1a", 0, 0, 0], ["Cu", "3c", 0, 0.5, 0.5]], "relaxed_in": "r²SCAN", "starting_structure": "an ordered model of a disordered alloy, made by putting other elements into a structure from the Materials Project or the Crystallography Open Database and relaxing it with the learned potential PET-OMat"}, "ground_state": {"method": "r²SCAN", "program": "our DFT code", "energy_above_hull_meV_per_atom": 32, "magnetic_order": "none"}, "notes_on_the_results": {"notes": ["The remaining notes are on the crystal's structure and ground state.", "Another structure of this formula, one built by analogy with a form of PdCu₃, in space group P4/mmm, lies 6 meV per atom below the crystal."]}, "run_times": {"this_property": ["VASP, r²SCAN ground state with its core levels, 2 runs: 18 s (1 atom, 26×26×26 k-mesh) and 47 s (4 atoms, 4,394 k-points) on 16 vCPUs (AMD EPYC).", "VASP, r²SCAN ΔSCF core-level binding energy from a ground state and a core-hole run, 2 runs: 3.9 min (27 atoms, 4×4×4 k-mesh) and 27 min (64 atoms, 3×3×3 k-mesh) on 16 vCPUs (AMD EPYC).", "Together these used 8.7 vCPU-hours.", "Its runs, timed or not, include those on its reference."]}}